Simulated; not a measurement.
{"formula": "Th2AlSi2", "space_group": "Immm", "property": "plasma frequency and Fermi velocity", "method": {"name": "r²SCAN", "program": "The DFT code and BoltzTraP2 26.3.1", "known_error": "In our tests on 28 metals, its plasma frequencies missed the measured ones by 13% in the median and were mostly too high, most of all in the magnets Fe and FeSn, at 1.7 and 2.6 times the measured."}, "notes": ["BoltzTraP2 interpolated the bands from 2158 irreducible k-points. The sums over the Fermi surface are at 300 K, without spin–orbit coupling. The plasma frequency is Drude's, unscreened. All electrons are taken to have one mean free path λ, which isn't calculated. Correlations that make electrons heavier are left out."], "structure": {"cell": {"a": 4.133, "b": 5.926, "c": 9.124}, "sites": [["Th", "4i", 0, 0, 0.2841], ["Al", "2b", 0, 0.5, 0.5], ["Si", "4g", 0, 0.2912, 0]], "relaxed_in": "r²SCAN", "starting_structure": "a calculated one from the Alexandria database"}, "values": {"plasma_frequency_eV": 4.17, "rms_fermi_velocity_1e5_m_per_s": 5.34, "resistivity_times_mean_free_path_1e-16_ohm_m2": 16.4, "lowest_plasma_frequency_eV": 3.7, "highest_plasma_frequency_eV": 4.9, "resistivity_times_mean_free_path_along_best_axis_1e-16_ohm_m2": 13.5, "resistivity_times_mean_free_path_along_worst_axis_1e-16_ohm_m2": 19.3}, "ground_state": {"method": "r²SCAN", "program": "dft", "energy_above_hull_meV_per_atom": 0, "magnetic_order": "none"}, "notes_on_the_results": {"notes": ["The plasma frequency is 4.90 eV along b, 3.80 along c and 3.70 along a, with a root mean square of 4.17. On their own k-mesh, these sums have 0.52 states per eV and atom at the Fermi level.", "The resistivity times λ is 13.5 × 10⁻¹⁶ Ω m² along b, 17.5 along c and 19.3 along a, with a harmonic mean of 16.4."]}, "run_times": {"this_property": ["r²SCAN single point with band energies, 2 runs (5 atoms, 576 k-points): 15 s (bands at 120 k-points) and 20 s (bands at 298 k-points) on 4 vCPUs (Intel Xeon).", "r²SCAN single point with band energies, 5 runs (5 atoms, 576 k-points): from 7 s to 24 s (both of those: bands at 320 k-points) on 16 vCPUs (Intel Xeon), summing to 80 s.", "BoltzTraP2, band interpolation and Boltzmann transport, 4 runs (5 atoms, 4 bands): from 10 s (818 irreducible k-points) to 25 s (2,158 irreducible k-points) on 4 vCPUs, summing to 64 s.", "Together these used 28 vCPU-minutes."]}}